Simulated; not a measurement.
{"material": "amorphous SiO₂/largely crystalline HfO₂ with an oxide layer of Pr", "family": "dipole layers between amorphous silica and largely crystalline hafnia", "design": {"dopant": "Pr", "codopant": null, "share": 50}, "added_cations_1e14_per_cm2": {"Pr": 7.26}, "method": "Learned potentials made this structure. NEP89 quenched the two films, and PET-MAD relaxed them, and then, with every mass set to 25 u, melted the middle of the stack at 5000 K, held it at 3200 K for 4.5 ps, cooled it to 1400 K in 9 ps and then to 100 K, and relaxed it. r²SCAN in our DFT code at 500 eV (PAW, Γ point, dipole correction) then relaxed it for up to 12 steps, towards 0.12 eV/Å. Atoms tagged 0 stayed where the potentials put them, and those tagged 2 moved as one body. The undoped stacks' and crystalline oxides' values were calculated beforehand in our DFT code, with the same PAW files. A threshold shift is the vacuum step of a blank, which is the same stack with a layer of HfO₂, less this stack's. The learned potential is poor for open 4f shells, so it melted La in place of Pr, and only the DFT relaxation tells the two apart. There Pr is trivalent, with its 4f electrons held in the core, so their levels are left out of the gap.", "check_against_measurements": "This method missed its check: for six elements, differences between mean shifts were 0.32 V off, where 0.25 was allowed and predicting no change gives 0.44. That supports a large change's direction, and not its size. The other quantities are unchecked. No measured shift was compared for Pr.", "limits": "There is no silicon channel, gate metal or fixed charge, and the layer was put at the interface by hand. The potentials have no explicit long-range electrostatics. PET-MAD's energies favour large dipoles more than r²SCAN's do, so it probably exaggerates differences between layers. The slab's free faces can set its gap. The melt's height is fixed by an assumed volume for each oxide, which the added thickness mostly repeats.", "note": "This is one small glass. Its step scatters from glass to glass by 0.6 to 1.2 V, depending on the layer, so only the mean of many is a prediction. A state's shares are as our DFT code divides it among the atoms, and another division would give other shares.", "caution": "Some of these results are doubtful; see the notes after them.", "zero_of_the_shifts": "The blank only adds HfO₂ to HfO₂, which should shift nothing, yet its vacuum step lies 0.26 ± 0.05 V from that of the stack with no layer, for an unknown cause. So the zero of these shifts is unsure by about that much, and those from the blank were mostly more negative than the measured ones.", "threshold_shift_of_all_cells_V": {"mean": -0.682, "standard_error": 0.071, "cells": 128, "mean_from_the_stack_with_no_layer": -0.417}, "r2SCAN": {"vacuum_step_hafnia_less_silica_eV": -1.101, "slab_gap_eV": 4.056, "highest_filled_state_shares": {"O": 0.95, "Si": 0.01, "Hf": 0.0, "Pr": 0.04}, "lowest_empty_state_shares": {"O": 0.39, "Si": 0.0, "Hf": 0.55, "Pr": 0.05}, "threshold_shift_V": -0.458, "largest_force_left_eV_per_angstrom": 0.211, "dopants": {"Pr": {"effective_coordination_number": 5.18, "oxygen_bond_angstrom": 2.386, "share_of_its_oxygens_on_Si": 0.27, "share_of_its_oxygens_on_Hf": 0.65}}, "Si_O_Si_bridges": 43, "oxygens_on_one_Si": 10, "O_O_bonds": 0}, "structure_from_the_learned_potentials": {"cell_angstrom": [10.5, 10.5, 29.0], "elements": "O O Si O O O O Si Si O O Si O O O Si O O Si Si Si O O Si O O O Si O O Si Si O O O O O Si Si O O O Si Si O O Si O O Si O O O O O O O O O Si O Si Si O O O O Si Si O O Si O Hf O Hf O Hf Hf O O Hf Hf O O O O Hf O O O O O O O Hf O Hf O Hf O Hf O O Hf O O Hf O O O Hf O Hf O O O O O Hf O O O Hf O O O O Hf Hf O Hf Hf Hf O O O Hf O O O O O Hf O Pr O O O O Pr Pr Pr O O O O Pr O Pr O Pr Pr O", "tags": "01110100010100111001001000001100110001001010111011101010000110101111011111221112112122221122211211111212211122222222111112111212122112122221122211111111111111111111", "positions_angstrom": [[2.293, 9.936, 6.995], [7.786, 0.62, 9.886], [3.617, 6.744, 10.974], [2.574, 5.6, 10.464], [10.026, 10.475, 7.2], [9.216, 6.907, 11.769], [7.614, 9.796, 5.891], [3.198, 8.731, 6.401], [0.568, 2.601, 8.468], [4.647, 9.645, 12.932], [9.346, 1.275, 5.103], [4.308, 0.142, 11.725], [1.461, 1.271, 8.476], [9.196, 4.045, 5.235], [5.453, 3.978, 12.121], [6.402, 6.242, 9.595], [7.879, 3.453, 17.531], [6.15, 9.936, 8.047], [1.002, 10.329, 7.894], [7.006, 4.146, 11.635], [3.392, 6.002, 7.277], [3.493, 7.612, 7.553], [7.673, 4.868, 12.929], [0.441, 7.893, 5.6], [5.853, 1.203, 6.085], [0.282, 7.858, 7.242], [1.754, 5.787, 7.343], [6.083, 5.442, 6.542], [3.785, 6.848, 12.543], [2.686, 0.005, 11.31], [0.398, 6.431, 8.052], [9.341, 2.633, 6.024], [7.17, 4.968, 10.246], [3.713, 3.161, 10.343], [2.081, 8.043, 5.328], [0.166, 2.857, 6.926], [4.703, 9.292, 5.919], [2.92, 4.314, 9.531], [6.062, 10.117, 6.43], [10.09, 9.16, 5.019], [2.752, 3.58, 12.749], [6.029, 2.026, 8.546], [2.071, 9.175, 10.575], [9.2, 10.286, 5.795], [9.263, 8.894, 10.493], [1.452, 3.782, 9.092], [10.313, 7.67, 10.826], [9.614, 5.577, 7.456], [9.541, 1.102, 11.948], [4.057, 3.163, 11.948], [9.809, 2.37, 9.541], [6.267, 6.156, 7.985], [0.268, 6.692, 9.611], [4.55, 5.86, 6.076], [1.098, 8.315, 11.568], [10.116, 6.56, 5.088], [7.469, 5.895, 5.769], [5.995, 3.833, 6.546], [8.076, 2.392, 7.004], [6.299, 0.556, 9.238], [5.236, 0.177, 10.404], [9.087, 5.544, 5.88], [8.783, 1.683, 10.632], [3.85, 4.76, 8.246], [7.404, 8.735, 12.639], [3.316, 8.2, 10.29], [4.966, 6.234, 10.273], [8.092, 8.096, 11.343], [6.465, 2.39, 7.028], [7.72, 2.728, 11.35], [5.996, 7.226, 17.755], [4.974, 4.813, 16.276], [6.346, 4.565, 20.27], [8.291, 0.298, 19.643], [4.73, 0.558, 21.971], [8.222, 1.82, 23.55], [6.106, 0.355, 15.714], [1.394, 8.334, 19.651], [3.636, 3.245, 18.528], [6.468, 2.971, 23.979], [3.119, 7.136, 19.587], [6.481, 9.215, 17.137], [9.968, 4.406, 22.448], [10.028, 1.608, 18.941], [4.73, 5.808, 21.966], [9.975, 0.53, 23.925], [1.219, 0.564, 21.967], [4.724, 7.068, 23.548], [5.132, 1.812, 18.446], [10.111, 9.872, 20.398], [9.978, 8.221, 23.977], [8.226, 8.536, 22.164], [4.727, 8.535, 22.159], [8.208, 8.759, 18.738], [4.621, 5.078, 17.922], [4.723, 1.82, 23.55], [6.424, 10.065, 20.324], [8.299, 7.348, 20.126], [1.853, 3.499, 17.739], [6.561, 2.032, 16.866], [7.964, 8.169, 16.086], [1.22, 1.821, 23.549], [1.831, 1.444, 15.013], [1.219, 3.288, 22.158], [1.222, 7.071, 23.544], [4.655, 9.623, 18.079], [10.344, 7.215, 20.236], [8.05, 3.78, 19.519], [6.479, 0.53, 23.922], [4.722, 3.282, 22.156], [2.972, 5.778, 23.91], [9.975, 9.658, 22.451], [8.218, 5.814, 21.967], [2.971, 4.401, 22.445], [8.22, 3.287, 22.16], [1.214, 5.811, 21.964], [9.856, 4.174, 20.345], [2.905, 1.702, 19.663], [9.171, 5.613, 15.801], [8.384, 4.211, 14.66], [6.346, 7.294, 20.457], [2.972, 8.218, 23.976], [2.824, 9.754, 20.363], [4.612, 0.268, 19.713], [1.129, 7.286, 17.896], [6.473, 5.778, 23.923], [7.553, 0.455, 17.725], [6.472, 8.22, 23.981], [4.941, 6.108, 19.863], [6.478, 9.654, 22.453], [8.23, 0.563, 21.969], [1.092, 0.819, 19.833], [7.712, 6.376, 16.957], [6.471, 4.405, 22.45], [7.451, 2.476, 15.024], [9.97, 2.972, 23.977], [2.972, 0.529, 23.918], [8.224, 7.068, 23.552], [2.971, 2.97, 23.975], [7.423, 2.019, 19.894], [1.175, 9.945, 18.332], [1.225, 8.538, 22.154], [9.969, 5.78, 23.92], [2.976, 9.654, 22.451], [6.521, 5.18, 15.755], [1.044, 5.241, 19.343], [2.199, 8.945, 15.694], [7.082, 7.588, 10.179], [3.262, 4.457, 20.134], [1.151, 9.452, 9.278], [7.982, 0.387, 13.916], [5.528, 7.32, 13.752], [1.072, 2.105, 12.993], [5.093, 8.541, 15.582], [4.374, 1.613, 12.443], [9.667, 0.217, 15.315], [4.067, 5.823, 15.452], [0.219, 2.121, 16.471], [8.41, 5.869, 18.763], [0.052, 8.823, 16.412], [10.073, 3.184, 14.431], [3.483, 7.531, 17.022], [3.768, 0.033, 15.05], [4.794, 3.196, 16.333]]}, "structure_after_r2SCAN": {"cell_angstrom": [10.5, 10.5, 29.0], "elements": "O O Si O O O O Si Si O O Si O O O Si O O Si Si Si O O Si O O O Si O O Si Si O O O O O Si Si O O O Si Si O O Si O O Si O O O O O O O O O Si O Si Si O O O O Si Si O O Si O Hf O Hf O Hf Hf O O Hf Hf O O O O Hf O O O O O O O Hf O Hf O Hf O Hf O O Hf O O Hf O O O Hf O Hf O O O O O Hf O O O Hf O O O O Hf Hf O Hf Hf Hf O O O Hf O O O O O Hf O Pr O O O O Pr Pr Pr O O O O Pr O Pr O Pr Pr O", "tags": "01110100010100111001001000001100110001001010111011101010000110101111011111221112112122221122211211111212211122222222111112111212122112122221122211111111111111111111", "positions_angstrom": [[2.293, 9.936, 6.995], [7.805, 0.588, 9.845], [3.594, 6.783, 10.948], [2.609, 5.623, 10.393], [10.026, 10.475, 7.2], [9.193, 7.044, 11.704], [7.614, 9.796, 5.891], [3.198, 8.731, 6.401], [0.568, 2.601, 8.468], [4.671, 9.647, 12.774], [9.346, 1.275, 5.103], [4.302, 0.199, 11.647], [1.461, 1.271, 8.476], [9.196, 4.045, 5.235], [5.536, 3.996, 12.131], [6.422, 6.252, 9.586], [8.658, 3.245, 16.899], [6.15, 9.936, 8.047], [1.002, 10.329, 7.894], [7.093, 4.134, 11.646], [3.392, 6.002, 7.277], [3.493, 7.612, 7.553], [7.856, 4.792, 12.908], [0.441, 7.893, 5.6], [5.853, 1.203, 6.085], [0.282, 7.858, 7.242], [1.754, 5.787, 7.343], [6.083, 5.442, 6.542], [3.656, 6.923, 12.506], [2.677, 0.062, 11.244], [0.398, 6.431, 8.052], [9.341, 2.633, 6.024], [7.202, 5.015, 10.276], [3.802, 3.189, 10.316], [2.081, 8.043, 5.328], [0.166, 2.857, 6.926], [4.703, 9.292, 5.919], [2.941, 4.3, 9.528], [6.062, 10.117, 6.43], [10.09, 9.16, 5.019], [2.807, 3.677, 12.665], [6.029, 2.026, 8.546], [2.084, 9.204, 10.551], [9.2, 10.286, 5.795], [9.347, 8.928, 10.278], [1.474, 3.758, 9.108], [10.348, 7.714, 10.765], [9.614, 5.577, 7.456], [9.601, 1.095, 11.848], [4.122, 3.218, 11.932], [9.788, 2.388, 9.483], [6.267, 6.156, 7.985], [0.307, 6.67, 9.614], [4.55, 5.86, 6.076], [1.097, 8.37, 11.558], [10.116, 6.56, 5.088], [7.469, 5.895, 5.769], [5.995, 3.833, 6.546], [8.076, 2.392, 7.004], [6.314, 0.563, 9.216], [5.216, 0.209, 10.334], [9.087, 5.544, 5.88], [8.794, 1.676, 10.576], [3.85, 4.76, 8.246], [7.373, 8.901, 12.316], [3.303, 8.222, 10.217], [5.043, 6.343, 10.382], [8.126, 8.21, 11.104], [6.465, 2.39, 7.028], [7.715, 2.707, 11.243], [6.163, 7.193, 17.364], [5.359, 4.753, 15.901], [6.698, 4.431, 19.665], [8.603, 0.207, 19.072], [5.06, 0.403, 21.387], [8.552, 1.665, 22.966], [6.276, 0.376, 15.427], [1.638, 8.27, 19.035], [3.935, 3.125, 18.021], [6.798, 2.816, 23.395], [3.397, 7.029, 19.051], [6.634, 9.195, 16.691], [10.298, 4.25, 21.864], [10.281, 1.562, 18.638], [5.059, 5.653, 21.382], [10.305, 0.374, 23.34], [1.549, 0.408, 21.383], [5.054, 6.912, 22.963], [5.388, 1.65, 17.933], [10.416, 9.702, 19.807], [10.308, 8.066, 23.393], [8.555, 8.381, 21.58], [5.057, 8.38, 21.575], [8.555, 8.382, 18.014], [4.758, 5.048, 17.444], [5.053, 1.665, 22.966], [6.753, 9.916, 19.64], [8.647, 7.165, 19.624], [2.102, 3.303, 17.368], [6.964, 1.956, 16.534], [7.973, 8.319, 15.388], [1.55, 1.665, 22.965], [2.093, 1.379, 14.783], [1.549, 3.132, 21.573], [1.551, 6.916, 22.96], [4.724, 9.566, 17.522], [10.676, 7.077, 19.698], [8.494, 3.688, 18.933], [6.809, 0.374, 23.338], [5.052, 3.127, 21.571], [3.302, 5.623, 23.325], [10.305, 9.502, 21.867], [8.548, 5.658, 21.383], [3.301, 4.246, 21.861], [8.55, 3.131, 21.575], [1.544, 5.656, 21.38], [10.228, 4.093, 19.791], [3.242, 1.594, 19.214], [9.487, 5.904, 15.43], [8.688, 4.19, 14.645], [6.707, 7.186, 19.994], [3.302, 8.063, 23.391], [3.08, 9.637, 19.79], [4.854, 0.154, 19.178], [1.424, 7.165, 17.358], [6.803, 5.623, 23.339], [8.03, 0.277, 17.129], [6.802, 8.065, 23.397], [5.287, 6.048, 19.312], [6.808, 9.498, 21.869], [8.56, 0.407, 21.384], [1.431, 0.725, 19.311], [8.047, 6.639, 16.576], [6.801, 4.25, 21.866], [7.702, 2.383, 14.661], [10.3, 2.817, 23.393], [3.302, 0.374, 23.334], [8.554, 6.913, 22.967], [3.301, 2.814, 23.391], [7.66, 1.925, 19.068], [1.401, 9.937, 17.73], [1.554, 8.382, 21.569], [10.299, 5.624, 23.335], [3.305, 9.498, 21.866], [6.967, 5.068, 15.737], [1.482, 5.181, 18.838], [2.467, 8.754, 15.16], [7.158, 7.633, 9.957], [3.584, 4.333, 19.635], [1.162, 9.445, 9.255], [8.153, 0.22, 13.751], [5.644, 7.377, 13.359], [1.206, 2.071, 12.877], [5.304, 8.528, 15.208], [4.38, 1.645, 12.397], [10.065, 0.064, 14.881], [4.592, 5.755, 14.939], [0.36, 1.878, 16.235], [8.646, 5.693, 18.265], [0.346, 8.53, 15.697], [10.364, 3.212, 14.345], [3.761, 7.367, 16.527], [3.939, 0.015, 14.891], [5.174, 3.142, 15.975]]}, "notes_on_the_results": {"known_limit": "Where our DFT code holds a lanthanide's 4f shell in the core, it uses pslibrary's PAW files with an added f projector. That projector was set by agreement with VASP, so a repeat in VASP isn't wholly independent. "}, "run_times": ["melt and quench of 2 cells with the learned potential PET-MAD, 64 runs (164 atoms): 1,977 to 4,476 s each on 4 vCPUs (AMD EPYC, Intel Xeon).", "r²SCAN relaxation in our DFT code, 128 runs (164 atoms): 141 to 1,120 s each on 16 vCPUs (AMD EPYC, Intel Xeon).", "HSE06 single point in our DFT code, 4 runs (164 atoms): 504 to 854 s each on 16 vCPUs (AMD EPYC, Intel Xeon)."]}